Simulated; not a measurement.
{"formula": "CdCr2Se4", "space_group": "Fd-3m", "property": "relaxed structure and ground state", "method": {"name": "B3LYP", "program": "dft", "in_general": "The crystal is relaxed with density functional theory in a plane-wave PAW code, using B3LYP, a hybrid functional that was fitted to molecules, with a fifth of exact exchange, with spin. DFT starts from a learned potential's guess (PET-MAD or PET-OMat) where that lies near the starting structure, and from the starting structure too where the guess goes far. A few collinear magnetic orders are tried wherever a moment survives, and the relaxation keeps the starting symmetry unless such an order lowers it. All this is at 0 K, for perfectly ordered crystals, without zero-point energy, spin–orbit coupling, a Hubbard U or long-range dispersion forces. Here r²SCAN relaxes each crystal first and searches its magnetic orders. B3LYP then relaxes it again on a coarser k-mesh, and its energy is corrected to the usual mesh by the change that r²SCAN shows between the two. In HSE06, where we tested it, that leaves an error of about 2 meV per atom in an insulator, and up to 20 in a metal. Where both functionals give a crystal no moments and a gap of over 0.15 eV, and r²SCAN shows that the coarser mesh displaces its structure, that is corrected in the same way."}, "caution": "Some of these results are doubtful; see the notes after them.", "values": {"volume_Å3_per_atom": 23.6, "density_g_per_cm3": 5.35, "formation_energy_eV_per_atom": -0.862, "band_gap_eV": 1.6, "least_direct_gap_eV": 1.95, "magnetic_order": "ferromagnetic", "net_spin_moment_μB_per_formula_unit": 6.0, "largest_atomic_spin_moment_μB": 3.03}, "structure": {"origin_choice": 2, "cell": {"a": 10.974}, "sites": [["Cd", "8a", 0.125, 0.125, 0.125], ["Cr", "16d", 0.5, 0.5, 0.5], ["Se", "32e", 0.2649, 0.2649, 0.2649]], "relaxed_in": "B3LYP", "starting_structure": "a measured one from the Crystallography Open Database", "before_relaxation": {"space_group": "Fd-3m", "origin_choice": 2, "cell": {"a": 10.74}, "sites": [["Cd", "8a", 0.125, 0.125, 0.125], ["Cr", "16d", 0.5, 0.5, 0.5], ["Se", "32e", 0.2644, 0.2644, 0.2644]]}}, "measured": ["Measured at an unlisted temperature: a = 10.740 Å (Raccah et al., Journal of Applied Physics, 1966; COD 9012053). The relaxed volume is 6.7% larger. In the measured cell, the relaxed fractional coordinates put every atom within 0.01 Å of its measured place."], "notes_on_the_results": {"notes": ["Relaxed CdCr₂Se₄: space group Fd-3m, 14 atoms in the primitive cell, 23.60 Å³ per atom, 5.35 g/cm³", "Neighbours: Cd has 4 Se at 2.66 Å [CdSe₄ tetrahedron]. Cr has 6 Se at 2.59 Å [CrSe₆ octahedron, angles 83 to 97°]. Se has 3 Cr at 2.59 Å and 1 Cd at 2.66 Å. The shortest Cr–Cr distance is 3.88 Å.", "Formation energy: −0.862 eV per atom, from hcp Cd (space group P6_3/mmc), antiferromagnetic bcc Cr (space group Im-3m) and trigonal Se (space group P3_121).", "Magnetism: ferromagnetic, with a net moment of 6.00 μB per formula unit (μ₀M = 0.423 T). The moments within atomic spheres, whose radii are about 0.4 of each atom's shortest bond and so grow with it, are Cr 3.03, Se −0.12 μB. r²SCAN searched the magnetic orders from six collinear starts, and its best with opposed spins was then relaxed in B3LYP too. In B3LYP that lies 12.5 meV per Cr above parallel spins. In r²SCAN itself, the best order with opposed spins lies 17.1 meV per Cr above parallel spins.", "r²SCAN had relaxed the crystal to 22.56 Å³ per atom.", "In our tests HSE06 gave gaps of over 1 eV to several magnetic chalcogenides of V to Ni that may really be metals. So this one's gap may be false too, and its energy and structure are less sure than usual.", "Band gap (B3LYP): 1.60 eV, indirect, from Γ to a point near k = (0.86, 0, 0). Both edges belong to the majority spin. The least direct gap within one spin is 1.95 eV, at Γ. On this structure r²SCAN's gap is 0.79 eV, and its least direct gap within one spin is 1.10 eV. Here k is in the reciprocal axes of the conventional cell."], "on_the_method": {"caveats": ["In our tests HSE06 gave gaps of over 1 eV to several magnetic chalcogenides of V to Ni that may really be metals. So this one's gap may be false too, and its energy and structure are less sure than usual."]}}, "run_times": {"this_calculation": ["r²SCAN single point, 9 runs: from 16 s (14 atoms, 4×4×4 k-mesh, light settings) to 2.7 min (28 atoms, 16 k-points, spin-polarised) on 4 vCPUs (Intel Xeon), summing to 8.6 min.", "r²SCAN single point, 5 runs (28 atoms, spin-polarised): from 29 s to 2.0 min (both of those: 32 k-points, light settings) on 16 vCPUs (Intel Xeon), summing to 5.4 min.", "r²SCAN relaxation, 2 runs (spin-polarised): 1.9 min (14 atoms, 4×4×4 k-mesh, 6 steps) and 11 min (28 atoms, 64 k-points, 5 steps) on 16 vCPUs (Intel Xeon).", "B3LYP single point, 3 runs (14 atoms, spin-polarised): from 73 s (3×3×3 k-mesh) to 1.7 min (32 k-points) on 16 vCPUs (Intel Xeon), summing to 4.5 min.", "B3LYP single point, 2 runs (28 atoms, 16 k-points, spin-polarised): 4.3 to 8.9 min each on 32 vCPUs.", "PBEsol+U single point, 12 runs (spin-polarised): from 21 s (14 atoms, 2×2×2 k-mesh) to 1.7 min (28 atoms, 4 k-points) on 4 vCPUs (Intel Xeon), summing to 9.7 min.", "PBEsol+U search for the lowest filling of the orbitals, 2 runs (spin-polarised, light settings): 17 s (14 atoms, 2×2×2 k-mesh) and 43 s (28 atoms, 4 k-points) on 4 vCPUs (Intel Xeon).", "B3LYP relaxation (14 atoms, 32 k-points, spin-polarised, 5 steps): 6.4 min on 16 vCPUs (Intel Xeon).", "B3LYP relaxation (28 atoms, 16 k-points, spin-polarised, 5 steps): 15 min on 32 vCPUs (Intel Xeon).", "r²SCAN single point with band energies, 2 runs (14 atoms, 5×5×5 k-mesh, spin-polarised): 24 s (bands at 33 k-points) and 25 s (bands at 19 k-points) on 16 vCPUs (Intel Xeon).", "r²SCAN single point with band energies (14 atoms, 5×5×5 k-mesh, bands at 6 k-points, spin-polarised): 44 s on 4 vCPUs (Intel Xeon).", "B3LYP single point with band energies (14 atoms, 3×3×3 k-mesh, bands at 2 k-points, spin-polarised): 2.0 min on 16 vCPUs (AMD EPYC).", "Together these used 25 vCPU-hours."]}}